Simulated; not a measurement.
{"formula": "MnCoGa2", "space_group": "P4/mmm", "property": "electric field gradients and quadrupole couplings", "method": {"name": "r²SCAN", "program": "dft", "known_error": "In our tests on 74 crystals, none a known magnet or with a U, 83 quadrupole couplings lay typically 10% from the measured ones, but small ones can be far off, and in four salts with nearly degenerate d orbitals Fe's Mössbauer splittings were mostly 1.6 to 3 times too large."}, "notes": ["The gradients are for atoms at rest. Vzz is the tensor's principal value of largest size. A coupling is the size of eQVzz/h, for the isotope's tabulated quadrupole moment Q (Stone, IAEA, INDC(NDS)-0833, 2021).", "The gradients are those of the magnetic state, whose order, uneven filling of the orbitals or slight distortion can give a site a gradient or an asymmetry that the structure's symmetry forbids. Where it makes a site's atoms differ, the largest is given. An NQR line leaves out the hyperfine field of that order, which would split it.", "The remaining notes are on the crystal's structure and ground state.", "r²SCAN puts the magnetic metals Cr, Fe and Co too low in energy beside many of their compounds, so one that has been made can seem unstable, most of all where that element is among its competing phases.", "r²SCAN can give a metal moments that are too large, or that the real one lacks, and can choose the wrong order."], "caution": "Some of these results are doubtful; see the notes after them.", "structure": {"cell": {"a": 3.798, "c": 3.623}, "sites": [["Mn", "1a", 0, 0, 0], ["Co", "1c", 0.5, 0.5, 0], ["Ga", "2e", 0, 0.5, 0.5]], "relaxed_in": "r²SCAN", "starting_structure": "a calculated one from the Alexandria database"}, "values": {"sites": {"Mn": {"Vzz_1e21_V_per_m2": 4.31, "asymmetry": 0.0, "isotope": "55Mn", "quadrupole_coupling_size_MHz": 34.4, "highest_NQR_line_MHz": 10.3}, "Co": {"Vzz_1e21_V_per_m2": 8.0, "asymmetry": 0.0, "isotope": "59Co", "quadrupole_coupling_size_MHz": 81.3, "highest_NQR_line_MHz": 17.4}, "Ga": {"Vzz_1e21_V_per_m2": -3.41, "asymmetry": 0.02, "Vzz_axis": "along c", "isotope": "69Ga", "quadrupole_coupling_size_MHz": 14.1, "highest_NQR_line_MHz": 7.05}}}, "ground_state": {"method": "r²SCAN", "program": "dft", "energy_above_hull_meV_per_atom": 41, "magnetic_order": "antiferromagnetic"}, "notes_on_the_results": {"notes": ["By Löwdin's projections, Ga's p orbital along the axis of Vzz holds 0.97 electrons, and the two across it 0.81 each on average. These counts move charge from anions to cations, so they compare only between sites with like neighbours, and to about 0.03 electron. In our tests an imbalance of under 0.2 electron followed the gradient poorly.", "At Mn and Co, a coarser mesh of k-points may change the gradient by up to a quarter, or by 0.04 × 10²¹ V/m² where it is small.", "The remaining notes are on the crystal's structure and ground state.", "The crystal's relaxation moved far from the starting structure."]}, "run_times": {"this_property": ["r²SCAN single point with electric field gradients, 2 runs (8 atoms, spin-polarised): 21 s (1,728 k-points) and 26 s (3,600 k-points) on 16 vCPUs (AMD EPYC).", "r²SCAN single point (8 atoms, 810 k-points, spin-polarised): 28 s on 4 vCPUs (AMD EPYC).", "Together these used 14 vCPU-minutes."]}}